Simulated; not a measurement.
{"formula": "Sr2Cu2TeO6Br2", "space_group": "P2_1/c", "property": "Raman spectrum", "method": {"name": "harmonic modes at Γ, from force constants by displacements in r²SCAN, and Raman tensors by perturbation theory in PBEsol, with Placzek's formula for a powder's areas at 532 nm and 300 K, off resonance", "program": "The DFT code, with our own scripts for the modes, their symmetries and their areas", "known_error": "In our tests on 11 magnets with a gap, ten of them with a U, half of 62 measured Raman lines were met within 1.2%, and nine in ten within 3.8%."}, "notes": ["Strongest means of largest area. Widths aren't calculated, and a narrow line may stand taller.", "At third order the DFT code takes a magnet only in a GGA without a U, whose gap is usually far too narrow, and the response may then be several times too large. So the lines' areas, the permittivity and any longitudinal frequency are unsettled, and nothing that rests on them counts as a value.", "Only a few kinds of bond are examined in naming a mode's motion, so it may also stretch others.", "Scattering by magnons is left out.", "The values leave out spin–orbit coupling.", "The remaining notes are on the crystal's structure and ground state.", "r²SCAN can choose the wrong magnetic order, or give one to a crystal that really has none."], "caution": "Some of these results are doubtful; see the notes after them.", "values": {"lines_allowed_by_symmetry": 36, "strongest_line_cm-1": null, "strongest_line_percent_of_area": null, "strongest_line_efficiency_1e-9_per_cm_per_sr": null, "total_efficiency_1e-9_per_cm_per_sr": null, "lines": [{"frequency_cm-1": 48, "symmetry": "Bg", "area_percent_of_strongest": null, "kinetic_energy_and_motion": "Br 50%, Sr 40%"}, {"frequency_cm-1": 56, "symmetry": "Ag", "area_percent_of_strongest": null, "kinetic_energy_and_motion": "Sr 65%, Br 33%"}, {"frequency_cm-1": 64, "symmetry": "Ag", "area_percent_of_strongest": null, "kinetic_energy_and_motion": "Br 57%, Sr 41%"}, {"frequency_cm-1": 81, "symmetry": "Bg", "area_percent_of_strongest": null, "kinetic_energy_and_motion": "Br 53%, Sr 42%"}, {"frequency_cm-1": 82, "symmetry": "Bg", "area_percent_of_strongest": null, "kinetic_energy_and_motion": "Br 45%, Cu 22%, Sr 21%"}, {"frequency_cm-1": 84, "symmetry": "Ag", "area_percent_of_strongest": null, "kinetic_energy_and_motion": "Br 75%, Sr 23%"}, {"frequency_cm-1": 95, "symmetry": "Bg", "area_percent_of_strongest": null, "kinetic_energy_and_motion": "Br 78%, Sr 21%"}, {"frequency_cm-1": 111, "symmetry": "Ag", "area_percent_of_strongest": null, "kinetic_energy_and_motion": "Br 89%"}, {"frequency_cm-1": 127, "symmetry": "Ag", "area_percent_of_strongest": null, "kinetic_energy_and_motion": "Cu 48%, Sr 39%"}, {"frequency_cm-1": 127, "symmetry": "Bg", "area_percent_of_strongest": null, "kinetic_energy_and_motion": "Sr 50%, Br 23%, Cu 16%"}, {"frequency_cm-1": 136, "symmetry": "Bg", "area_percent_of_strongest": null, "kinetic_energy_and_motion": "Sr 51%, Cu 38%"}, {"frequency_cm-1": 138, "symmetry": "Ag", "area_percent_of_strongest": null, "kinetic_energy_and_motion": "Sr 50%, Br 32%, Cu 15%"}, {"frequency_cm-1": 145, "symmetry": "Bg", "area_percent_of_strongest": null, "kinetic_energy_and_motion": "Sr 51%, Br 41%"}, {"frequency_cm-1": 170, "symmetry": "Ag", "area_percent_of_strongest": null, "kinetic_energy_and_motion": "Sr 64%, Cu 29%"}, {"frequency_cm-1": 170, "symmetry": "Bg", "area_percent_of_strongest": null, "kinetic_energy_and_motion": "Cu 58%, O 21%, Sr 19%"}, {"frequency_cm-1": 181, "symmetry": "Ag", "area_percent_of_strongest": null, "kinetic_energy_and_motion": "Cu 63%, O 35%"}, {"frequency_cm-1": 204, "symmetry": "Ag", "area_percent_of_strongest": null, "kinetic_energy_and_motion": "Cu 50%, O 44%"}, {"frequency_cm-1": 217, "symmetry": "Bg", "area_percent_of_strongest": null, "kinetic_energy_and_motion": "Cu 50%, O 47%"}, {"frequency_cm-1": 229, "symmetry": "Bg", "area_percent_of_strongest": null, "kinetic_energy_and_motion": "O 76%, Cu 22%"}, {"frequency_cm-1": 268, "symmetry": "Ag", "area_percent_of_strongest": null, "kinetic_energy_and_motion": "O 71%, Cu 28%"}, {"frequency_cm-1": 283, "symmetry": "Ag", "area_percent_of_strongest": null, "kinetic_energy_and_motion": "O 66%, Cu 34%"}, {"frequency_cm-1": 293, "symmetry": "Bg", "area_percent_of_strongest": null, "kinetic_energy_and_motion": "O 54%, Cu 45%"}, {"frequency_cm-1": 345, "symmetry": "Ag", "area_percent_of_strongest": null, "kinetic_energy_and_motion": "O 92%; stretches Cu–O"}, {"frequency_cm-1": 382, "symmetry": "Bg", "area_percent_of_strongest": null, "kinetic_energy_and_motion": "O 91%; stretches Cu–O"}, {"frequency_cm-1": 401, "symmetry": "Ag", "area_percent_of_strongest": null, "kinetic_energy_and_motion": "O 98%"}, {"frequency_cm-1": 442, "symmetry": "Bg", "area_percent_of_strongest": null, "kinetic_energy_and_motion": "O 89%; stretches Cu–O"}, {"frequency_cm-1": 466, "symmetry": "Ag", "area_percent_of_strongest": null, "kinetic_energy_and_motion": "O 89%; stretches Cu–O"}, {"frequency_cm-1": 477, "symmetry": "Bg", "area_percent_of_strongest": null, "kinetic_energy_and_motion": "O 91%; stretches Cu–O"}, {"frequency_cm-1": 512, "symmetry": "Ag", "area_percent_of_strongest": null, "kinetic_energy_and_motion": "O 94%; stretches Cu–O"}, {"frequency_cm-1": 521, "symmetry": "Bg", "area_percent_of_strongest": null, "kinetic_energy_and_motion": "O 100%; stretches Cu–O"}, {"frequency_cm-1": 562, "symmetry": "Ag", "area_percent_of_strongest": null, "kinetic_energy_and_motion": "O 99%; stretches Te–O"}, {"frequency_cm-1": 569, "symmetry": "Bg", "area_percent_of_strongest": null, "kinetic_energy_and_motion": "O 99%; stretches Te–O"}, {"frequency_cm-1": 627, "symmetry": "Ag", "area_percent_of_strongest": null, "kinetic_energy_and_motion": "O 99%; stretches Te–O"}, {"frequency_cm-1": 638, "symmetry": "Bg", "area_percent_of_strongest": null, "kinetic_energy_and_motion": "O 99%; stretches Te–O"}, {"frequency_cm-1": 696, "symmetry": "Ag", "area_percent_of_strongest": null, "kinetic_energy_and_motion": "O 99%; stretches Te–O"}, {"frequency_cm-1": 701, "symmetry": "Bg", "area_percent_of_strongest": null, "kinetic_energy_and_motion": "O 98%; stretches Te–O and Cu–O"}], "optical_modes_by_where_symmetry_allows_them": {"Raman": "18Ag + 18Bg", "infrared": "20Au + 19Bu"}, "mean_electronic_permittivity_in_PBEsol": null}, "structure": {"cell": {"a": 9.493, "b": 5.204, "c": 9.384, "beta": 95.14}, "sites": [["Sr", "4e", 0.2758, 0.1025, 0.6829], ["Cu", "4e", 0.0801, 0.5174, 0.8648], ["Te", "2a", 0, 0, 0], ["Br", "4e", 0.3885, 0.6122, 0.8367], ["O", "4e", 0.033, 0.164, 0.187], ["O", "4e", 0.1169, 0.7045, 0.0452], ["O", "4e", 0.1614, 0.1903, 0.9422]], "relaxed_in": "r²SCAN", "starting_structure": "a measured one from the Crystallography Open Database"}, "ground_state": {"method": "r²SCAN", "program": "dft", "energy_above_hull_meV_per_atom": 0, "magnetic_order": "antiferromagnetic"}, "notes_on_the_results": {"notes": ["Its lines under 50 cm⁻¹ aren't counted among the strongest, in the shares or in the efficiencies. They lie close to the laser's own line, and their areas go nearly as the inverse square of an unsure frequency. As calculated, and in percent of the strongest line above 50 cm⁻¹, the area is 6 at 48 cm⁻¹.", "By the unsettled areas, the line of largest area above 50 cm⁻¹, at 345 cm⁻¹ and of symmetry Ag, has an efficiency of 4636 × 10⁻⁹ per cm and steradian, and 17% of the area of all the lines above 50 cm⁻¹. Together, they have 27544 × 10⁻⁹ per cm and steradian.", "In the vibration at 345 cm⁻¹, with the largest move of an atom taken as 0.1 Å, the first-order changes of length include −0.09 to +0.10 Å for Cu–O (1.93 to 2.01 Å long, and changing most at 2.01) and −0.06 to +0.06 Å for Sr–O (2.48 to 2.79 Å long, and changing most at 2.65).", "For the three strongest lines above 50 cm⁻¹ by the unsettled areas, the sites with at least 15% of the kinetic energy are: O2 (40%), O1 (32%) and O3 (20%) in the Ag line at 345 cm⁻¹; Cu (50%), O1 (20%) and O3 (16%) in the Ag line at 204 cm⁻¹; O3 (47%) and O1 (33%) in the Ag line at 466 cm⁻¹. An element's sites are numbered in the structure's order.", "The Raman tensors hadn't quite settled with the k-points and the real-space grids. The DFT code bounds their error by 15% of the largest entry, and a strength goes as their square.", "With a least direct gap of only 0.72 eV in PBEsol, the Raman strengths are rough, and in our test a gap of 1.2 eV gave ZnO the wrong strongest line. They grow fast as a gap narrows, so any error in the gap shows in them, and a laser of 2.33 eV that is near the real gap, or above it, gives other strengths, by resonance.", "A separate calculation of its harmonic spectrum, by frozen waves, found no imaginary mode at its own wavevectors.", "The remaining notes are on the crystal's structure and ground state.", "Without a U, the gap in r²SCAN of a compound with moments on an open d shell can be several times too narrow."]}, "run_times": {"this_property": ["r²SCAN finite-difference Γ-point phonons with their ground state (26 atoms, 36 k-points, spin-polarised): 10 min on 16 vCPUs (AMD EPYC).", "PBEsol single point (26 atoms, 24 k-points, spin-polarised): 18 s on 4 vCPUs (AMD EPYC).", "PBEsol single point (26 atoms, 80 k-points, spin-polarised): 18 s on 16 vCPUs (AMD EPYC).", "PBEsol DFPT Raman tensors and χ⁽²⁾ with their ground state (26 atoms, 45 k-points, 288-point k-mesh for the field's response in a reduced basis, spin-polarised): 72 min on 32 vCPUs (AMD EPYC).", "PBEsol single point with band energies, 3 runs (26 atoms, 80 k-points, spin-polarised): from 31 s (bands at 57 k-points) to 1.8 min (bands at 115 k-points) on 16 vCPUs, summing to 3.0 min.", "Together these used 42 vCPU-hours."]}}